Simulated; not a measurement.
{"formula": "BaMgSnTe3", "space_group": "P2_1/m", "property": "effective masses", "method": {"name": "r²SCAN+rVV10 without spin–orbit coupling or phonons, as the bare bands' conductivity masses, averaged over each edge's carriers at 300 K", "program": "The DFT code and BoltzTraP2 26.3.1", "known_error": "In our tests against HSE06 with spin–orbit coupling, r²SCAN's mean masses were 8% off for the electrons of 12 semiconductors and 13% off for the holes of nine, which were mostly too light."}, "notes": ["A carrier's mass is the harmonic mean over directions.", "The distance to the next band is the least at one k-point, among the states within 0.1 eV of the edge.", "Spin–orbit coupling on its heavy atoms can change the masses markedly.", "Coordinates of k are in the reciprocal axes of the conventional cell.", "The remaining notes are on the crystal's structure and ground state.", "The gap in r²SCAN+rVV10 is typically 20 to 30% too narrow, by our tests."], "values": {"electron_mass_mₑ": 0.57, "electron_masses_by_direction_mₑ": {"along b": 0.28, "at 2° from a": 0.85, "at 2° from the normal to the ab plane": 2.3}, "electron_density_of_states_mass_mₑ": 1.1, "effective_density_of_conduction_states_at_300_K_per_cm3": 2.7e+19, "conduction_bottom_at": "near k = (0.01, 0, −0.12)", "distance_to_the_next_conduction_band_eV": 0.17, "hole_mass_mₑ": 0.57, "hole_masses_by_direction_mₑ": {"along b": 0.32, "at 2° from a": 0.5, "at 2° from the normal to the ab plane": 11}, "hole_density_of_states_mass_mₑ": 1.6, "effective_density_of_valence_states_at_300_K_per_cm3": 4.9e+19, "valence_top_at": "zone-boundary point k = (0.5, 0, 0)", "distance_to_the_next_valence_band_eV": 0.22}, "structure": {"cell": {"a": 9.555, "b": 4.581, "c": 10.359, "beta": 103.34}, "sites": [["Ba", "2e", 0.1855, 0.25, 0.2197], ["Mg", "2e", 0.0991, 0.25, 0.6083], ["Sn", "2e", 0.6568, 0.25, 0.1266], ["Te", "2e", 0.1034, 0.25, 0.8738], ["Te", "2e", 0.5611, 0.25, 0.8348], ["Te", "2e", 0.7939, 0.25, 0.4957]], "relaxed_in": "r²SCAN+rVV10", "starting_structure": "a calculated one from the Alexandria database"}, "ground_state": {"method": "r²SCAN+rVV10", "program": "dft", "energy_above_hull_meV_per_atom": 62, "magnetic_order": "none"}, "run_times": {"this_property": ["r²SCAN+rVV10 single point with band energies, 6 runs (12 atoms, 24 k-points): from 12 s (bands at 39 k-points) to 31 s (bands at 320 k-points) on 16 vCPUs (AMD EPYC), summing to 2.2 min.", "r²SCAN+rVV10 single point with band energies (12 atoms, 24 k-points, bands at 1 k-point): 13 s on 4 vCPUs (AMD EPYC).", "BoltzTraP2, band interpolation and Boltzmann transport (12 atoms, 5 bands, 794 irreducible k-points): 18 s on 4 vCPUs (Intel Xeon).", "Together these used 38 vCPU-minutes."]}}